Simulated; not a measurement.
{"formula": "Pd12InSb3", "space_group": "P4/mmm", "property": "relaxed structure and formation energy", "method": {"name": "r²SCAN", "program": "dft", "known_error": "On alloys and other crystals with few anions or none in our tests, it missed measured formation enthalpies by 0.05 eV per atom and volumes by 1.5% on average. Its competing phases and elements may have used any of our builds. Put on one zero, their energies agreed within 0.13 meV per atom in nine of ten, but about one magnetic run in fifty ended in another state."}, "notes": ["A learned potential took the relaxation's first steps, and DFT finished it. No distortion of lower symmetry was looked for, except any that an order of spins or orbitals brings, so the crystal may be unstable against one.", "The values with spin–orbit coupling rest on a further run, with no atom moved. All the others leave it out.", "The hull is built from a list of measured and predicted phases of these elements, in the same method. Most of those were relaxed by a learned potential and then loosely by DFT, which in a few left the potential's cell as it was.", "In our tests the cohesive energies of 22 transition metals missed by 0.4 eV per atom on average, and a compound carries its elements' errors in proportion.", "The states at the Fermi level are averaged over about 0.1 eV.", "A label such as Pd1 counts that element's sites, in the structure's order.", "The formation energy is relative to fcc Pd (ferromagnetic in r²SCAN, unlike the real metal; the moments lower that metal by about 10 meV per Pd atom), tetragonal In and rhombohedral Sb.", "Our list of phases has no other structure of this formula, so none was compared."], "values": {"formation_energy_eV_per_atom": -0.41, "energy_above_hull_meV_per_atom": 35, "cohesive_energy_eV_per_atom": 4.11, "band_gap_eV": 0.0, "states_at_fermi_level_per_eV_per_atom": 0.47, "unenhanced_sommerfeld_coefficient_mJ_per_K2_per_mol_of_atoms": 1.1, "density_g_per_cm3": 11.28, "volume_Å3_per_atom": 16.17, "magnetic_order": "none", "formation_energy_with_spin_orbit_eV_per_atom": -0.404, "band_gap_with_spin_orbit_eV": 0.0, "states_at_fermi_level_with_spin_orbit_per_eV_per_atom": 0.47, "dimensions_of_bonding": 3, "is_polar": false, "nearest_neighbours_Å": {"Pd–Sb": 2.78, "Pd–Pd": 2.81, "Pd–In": 2.84}, "neighbours": {"Pd1": "4 In at 2.84 Å and 8 Pd at 2.85 Å [cuboctahedron]", "Pd2, Pd3 and Pd5": "8 Pd at 2.81 to 2.86 Å and 4 Sb at 2.83 to 2.89 Å [cuboctahedron]", "Pd4": "2 Sb at 2.78 Å, 8 Pd (4 at 2.84, 2 at 2.85 and 2 at 2.86 Å) and 2 In at 2.85 Å [cuboctahedron]", "In": "12 Pd (4 at 2.84 and 8 at 2.85 Å) [cuboctahedron]", "Sb1 and Sb2": "12 Pd at 2.78 to 2.89 Å [cuboctahedron]"}, "shortest_distances_of_other_pairs_Å": {"In–Sb": 3.93}, "lowest_mixture_of_other_formulas": [{"formula": "Pd20Sb7", "space_group": "R-3", "share_of_atoms": 0.675, "formation_energy_eV_per_atom": -0.439, "structure_is_from": "the Materials Project"}, {"formula": "Pd3In", "space_group": "I4/mmm", "share_of_atoms": 0.25, "formation_energy_eV_per_atom": -0.503, "structure_is_from": "the Materials Project"}, {"formula": "Pd5Sb", "space_group": "C2/m", "share_of_atoms": 0.075, "formation_energy_eV_per_atom": -0.315, "structure_is_by_analogy": true}], "energy_above_that_mixture_meV_per_atom": 35}, "structure": {"cell": {"a": 4.02, "c": 16.013}, "sites": [["Pd", "1a", 0, 0, 0], ["Pd", "1b", 0, 0, 0.5], ["Pd", "2g", 0, 0, 0.2525], ["Pd", "4i", 0, 0.5, 0.1258], ["Pd", "4i", 0, 0.5, 0.3753], ["In", "1c", 0.5, 0.5, 0], ["Sb", "1d", 0.5, 0.5, 0.5], ["Sb", "2h", 0.5, 0.5, 0.2455]], "relaxed_in": "r²SCAN", "before_relaxation": {"source": "a calculated one from the Alexandria database", "space_group": "P4/mmm", "cell": {"a": 4.06, "c": 16.12}, "sites": [["Pd", "1a", 0, 0, 0], ["Pd", "1b", 0, 0, 0.5], ["Pd", "2g", 0, 0, 0.2527], ["Pd", "4i", 0, 0.5, 0.126], ["Pd", "4i", 0, 0.5, 0.3754], ["In", "1c", 0.5, 0.5, 0], ["Sb", "1d", 0.5, 0.5, 0.5], ["Sb", "2h", 0.5, 0.5, 0.2456]]}}, "notes_on_the_results": {"notes": ["The relaxed crystal is itself among the listed phases, one from Alexandria.", "No lower state came from starting with parallel spins."]}, "run_times": {"relaxation_and_ground_state": ["The learned potential PET-MAD, first guess at the structure, which DFT may not use (16 atoms): 18 s on 4 vCPUs (Intel Xeon).", "r²SCAN single point, 4 runs (16 atoms): from 9 s (144 k-points, light settings) to 27 s (32 k-points, spin-polarised) on 4 vCPUs, summing to 68 s.", "r²SCAN single point (16 atoms, 864 k-points): 21 s on 16 vCPUs (Intel Xeon).", "r²SCAN relaxation (16 atoms, 243 k-points, 5 steps): 15 s on 16 vCPUs (Intel Xeon).", "r²SCAN single point with band energies (16 atoms, 196 k-points, bands at 103 k-points): 19 s on 16 vCPUs (Intel Xeon).", "r²SCAN single point with density of states (16 atoms, 98 k-points, 784-point k-mesh for the density of states): 11 s on 16 vCPUs (AMD EPYC).", "r²SCAN+SOC single point with density of states (16 atoms, 98 k-points, 784-point k-mesh for the density of states): 36 s on 16 vCPUs (AMD EPYC).", "Together these used 33 vCPU-minutes."]}}